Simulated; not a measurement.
{"formula": "C7H13BF3N", "space_group": "P2_1/m", "property": "Bader charges", "method": {"name": "r²SCAN+rVV10, with Bader's analysis of the density", "program": "our DFT code", "known_error": "In our tests on over 100 crystals, our DFT code's and VASP's mean charges of an element differed by 0.01 e in the median, and by about 0.3 e at most, in perchlorates, where our DFT code's match a calculation with all the electrons."}, "notes": ["Sites are numbered by element in the order of the structure's list, and are given only where an element's atoms differ by 0.05 e or more.", "A Bader charge is not an oxidation state: in a salt it's usually smaller, and in an alloy it also counts how the atoms share the space.", "Our own script averages the atoms' charges, and gives any maximum of the density on a bond between two like atoms of a non-metal or metalloid to those atoms.", "The remaining notes are on the crystal's structure and ground state.", "In a crystal of molecules, the gap in r²SCAN+rVV10 was typically 35 to 45% narrower than by G₀W₀ in our tests."], "values": {"mean_charges_e": {"C": 0.13, "H": 0.04, "B": 2.46, "N": -1.25, "F": -0.86}, "charges_of_unlike_sites_e": {"C1": 0.27, "C2": 0.0, "C3": 0.05, "C4": 0.01, "C5": 0.27}, "mean_basin_volumes_Å3": {"C": 7.8, "H": 5.9, "B": 1.1, "N": 7.9, "F": 15.6}}, "structure": {"cell": {"a": 5.832, "b": 8.552, "c": 7.698, "beta": 95.59}, "sites": [["C", "2e", 0.0274, 0.25, 0.1166], ["C", "2e", 0.1075, 0.25, 0.3128], ["C", "2e", 0.8969, 0.25, 0.4162], ["C", "4f", 0.2482, 0.6051, 0.6334], ["C", "4f", 0.322, 0.6074, 0.8306], ["H", "2e", 0.9497, 0.25, 0.5561], ["H", "4f", 0.0856, 0.1468, 0.051], ["H", "4f", 0.1495, 0.4989, 0.6006], ["H", "4f", 0.2124, 0.1465, 0.3458], ["H", "4f", 0.2559, 0.5066, 0.8957], ["H", "4f", 0.3989, 0.6033, 0.5596], ["H", "4f", 0.5084, 0.6093, 0.8596], ["B", "2e", 0.6927, 0.25, 0.8779], ["N", "2e", 0.7693, 0.25, 0.0859], ["F", "2e", 0.4542, 0.25, 0.8539], ["F", "4f", 0.2166, 0.6159, 0.1909]], "relaxed_in": "r²SCAN+rVV10", "starting_structure": "a measured one from the Crystallography Open Database"}, "ground_state": {"method": "r²SCAN+rVV10", "program": "our DFT code", "energy_above_hull_meV_per_atom": 90, "magnetic_order": "none"}, "notes_on_the_results": {"notes": ["The basins leave out 2% of the cell, where the density is under 0.001 electrons per bohr³.", "The remaining notes are on the crystal's structure and ground state.", "Its volume ends 11% smaller than in the measured structure from which it began. The calculation leaves out thermal and zero-point expansion."]}, "run_times": {"this_property": ["Our DFT code, r²SCAN+rVV10 single point with Bader charges (50 atoms, 112 k-points): 23 s on 16 vCPUs (AMD EPYC)."]}}